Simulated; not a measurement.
{"material": "amorphous B₀.₅Ti₀.₅O₁.₀₇N₀.₄₆ on SiGe₃", "family": "amorphous insulators on silicon, germanium and other cubic channels", "design": {"channel": "SiGe3", "host": "B", "guest": "Ti", "share": 0.5, "nitrogen": 0.3}, "what": "one cell of amorphous B₀.₅Ti₀.₅O₁.₀₇N₀.₄₆", "formula": "Ti24B24N22O51", "method": "Quenched from the melt with the learned potential PET-MAD, which also gave the vibrations, and relaxed with its cell in r²SCAN (our DFT code). The gap with vibrations is from one snapshot, so its difference from the gap at rest is noisy. A gap is at Γ. It passes over one filled level for every 20 anions, and up to as many empty ones that are spread over fewer than ten atoms. The optical permittivity is from r²SCAN in VASP.", "check_against_measurements": {"summary": "This method failed its check, against internal photoemission from one group on 12 channels and photoemission from seven groups on silicon. Between channels, a change in the insulator's conduction edge over the channel's valence edge was 0.68 eV off (root mean square), where 0.5 was allowed and predicting no change gives 0.70. A change of insulator was 0.69 eV off for electrons, against 0.64, and 0.87 for holes, against 0.92. Without silica, both were about twice as far off as predicting no change. Against internal photoemission, the conduction edges of insulators other than silica lay 0.5 eV too low on silicon, on average, and 0.5 eV too high on germanium. Barriers for holes were 0.7 eV too high on average, and Al₂O₃'s and HfO₂'s on silicon 0.9 to 2.3 eV too high. Nine of the alloy channels weren't compared, SiGe among them. The channel's gap, which the barrier for electrons subtracts, is unchecked, as are the density, the permittivity and the bonds.", "properties": {}}, "caveats": ["By our own rule, a cell is partly crystallised if its cations' strongest Bragg peak is over half a perfect crystal's. Glassy ones have 0.15 to 0.4 of it, and some lie between.", "The hybrid's gaps of these glasses can miss those of real films by about 2 eV either way. Silica's is 9.9 eV against a measured 8.9 (Afanas'ev and Stesmans, 2000)."], "quench_ps": 14.4, "partly_crystallised": false, "density_g_cm3": 2.686, "optical_permittivity_zz": 4.236, "gap_ev": {"r2scan": 2.574, "hse06": 3.588, "dielectric_dependent_pbe0": 4.227, "dielectric_dependent_pbe0_with_vibrations": 3.929}, "cations": {"B": {"anions_around": 2.958, "median_bond_angstrom": 1.404}, "Ti": {"anions_around": 5.125, "median_bond_angstrom": 1.925}}, "largest_force_left_ev_angstrom": 0.042, "structure_from_learned_potential": {"lattice_angstrom": [[11.675, 0.0, 0.0], [0.0, 11.675, 0.0], [0.0, 0.0, 11.675]], "sites_fractional": [["O", 0.7679, 0.8777, 0.1413], ["O", 0.4538, 0.4777, 0.5104], ["O", 0.4384, 0.6144, 0.6529], ["O", 0.8515, 0.947, 0.9339], ["B", 0.6713, 0.321, 0.3683], ["O", 0.3475, 0.9088, 0.9071], ["B", 0.5056, 0.5267, 0.6021], ["O", 0.8949, 0.2468, 0.8601], ["B", 0.1547, 0.3716, 0.5016], ["N", 0.5712, 0.8635, 0.0099], ["O", 0.1612, 0.0412, 0.1258], ["O", 0.0889, 0.8848, 0.3239], ["Ti", 0.9707, 0.839, 0.9856], ["N", 0.0803, 0.7194, 0.9532], ["B", 0.6064, 0.8024, 0.7498], ["O", 0.6079, 0.5014, 0.6447], ["B", 0.1473, 0.5624, 0.6216], ["B", 0.0584, 0.8808, 0.6722], ["B", 0.445, 0.5555, 0.0084], ["B", 0.9001, 0.213, 0.9711], ["Ti", 0.6527, 0.6453, 0.3646], ["O", 0.8976, 0.5006, 0.5985], ["Ti", 0.7663, 0.2787, 0.7783], ["Ti", 0.8372, 0.5677, 0.903], ["O", 0.1891, 0.1157, 0.8352], ["B", 0.4461, 0.6482, 0.3067], ["Ti", 0.7353, 0.8487, 0.9378], ["O", 0.968, 0.0807, 0.4321], ["B", 0.466, 0.4553, 0.398], ["O", 0.0854, 0.2875, 0.5446], ["O", 0.5698, 0.8064, 0.6379], ["Ti", 0.2499, 0.3926, 0.075], ["O", 0.5646, 0.0304, 0.8075], ["N", 0.3985, 0.1364, 0.827], ["O", 0.4487, 0.3459, 0.3616], ["O", 0.9967, 0.1581, 0.0072], ["Ti", 0.9435, 0.9288, 0.4509], ["B", 0.7245, 0.5512, 0.13], ["N", 0.6538, 0.2211, 0.4329], ["N", 0.715, 0.8492, 0.7789], ["O", 0.8326, 0.9255, 0.5619], ["O", 0.2931, 0.0346, 0.6792], ["Ti", 0.1098, 0.5755, 0.8775], ["Ti", 0.821, 0.9571, 0.7118], ["N", 0.4429, 0.6797, 0.0214], ["O", 0.3772, 0.694, 0.2246], ["O", 0.8381, 0.7283, 0.9622], ["N", 0.1745, 0.8492, 0.7163], ["O", 0.6348, 0.0223, 0.5071], ["N", 0.4918, 0.7085, 0.4055], ["N", 0.2456, 0.7537, 0.0718], ["B", 0.2263, 0.7684, 0.6277], ["Ti", 0.4689, 0.0264, 0.9392], ["N", 0.0295, 0.8007, 0.1367], ["O", 0.7006, 0.0924, 0.234], ["O", 0.7091, 0.4216, 0.4165], ["N", 0.8957, 0.8487, 0.3066], ["O", 0.3955, 0.485, 0.0923], ["N", 0.3201, 0.84, 0.587], ["Ti", 0.3268, 0.2279, 0.3353], ["Ti", 0.7455, 0.4727, 0.5621], ["B", 0.2691, 0.925, 0.6626], ["Ti", 0.4911, 0.3822, 0.1964], ["N", 0.0661, 0.5636, 0.7153], ["Ti", 0.07, 0.2012, 0.4108], ["O", 0.2712, 0.6697, 0.8349], ["B", 0.2913, 0.1, 0.7826], ["O", 0.9721, 0.9126, 0.7418], ["O", 0.6983, 0.7825, 0.3066], ["N", 0.6029, 0.0871, 0.0387], ["O", 0.2356, 0.2374, 0.0245], ["N", 0.4956, 0.5312, 0.3027], ["N", 0.4842, 0.504, 0.9019], ["O", 0.5713, 0.3332, 0.0613], ["Ti", 0.6033, 0.0829, 0.3694], ["O", 0.1016, 0.934, 0.9398], ["B", 0.5181, 0.7654, 0.9595], ["B", 0.3523, 0.7136, 0.1118], ["B", 0.9432, 0.5606, 0.6881], ["Ti", 0.6771, 0.2028, 0.1168], ["O", 0.8124, 0.2331, 0.0472], ["N", 0.4387, 0.1065, 0.3531], ["O", 0.7575, 0.4379, 0.8321], ["B", 0.7882, 0.8332, 0.2507], ["Ti", 0.4228, 0.6285, 0.8173], ["N", 0.2027, 0.3496, 0.3861], ["B", 0.1225, 0.3617, 0.2899], ["O", 0.0211, 0.3028, 0.2977], ["O", 0.1793, 0.4715, 0.5569], ["B", 0.4999, 0.1159, 0.7584], ["O", 0.1516, 0.4175, 0.1891], ["O", 0.7225, 0.6254, 0.494], ["O", 0.6347, 0.2706, 0.8554], ["B", 0.004, 0.8416, 0.2514], ["Ti", 0.4548, 0.754, 0.5524], ["O", 0.2039, 0.6623, 0.5903], ["B", 0.1246, 0.7505, 0.0744], ["O", 0.5325, 0.9479, 0.2641], ["N", 0.2006, 0.1223, 0.3544], ["Ti", 0.2233, 0.8222, 0.9007], ["O", 0.8694, 0.6199, 0.7584], ["O", 0.3787, 0.0949, 0.0597], ["Ti", 0.1311, 0.0933, 0.9796], ["O", 0.7364, 0.5743, 0.2344], ["Ti", 0.6209, 0.4134, 0.9275], ["O", 0.642, 0.3231, 0.2509], ["O", 0.0508, 0.8735, 0.5558], ["O", 0.2034, 0.4704, 0.9516], ["B", 0.4278, 0.997, 0.2967], ["N", 0.71, 0.5286, 0.0207], ["Ti", 0.192, 0.9911, 0.2651], ["B", 0.331, 0.1944, 0.0842], ["O", 0.5303, 0.1729, 0.6608], ["O", 0.7435, 0.3162, 0.6248], ["O", 0.773, 0.1126, 0.7047], ["Ti", 0.6278, 0.9629, 0.1373], ["O", 0.9737, 0.5139, 0.9382], ["N", 0.362, 0.2761, 0.1757], ["N", 0.5358, 0.743, 0.8372], ["O", 0.3342, 0.933, 0.2754], ["Ti", 0.6645, 0.1579, 0.5838]]}, "structure_after_r2scan": {"lattice_angstrom": [[11.898, 0.052, 0.061], [0.052, 11.429, 0.17], [0.061, 0.17, 11.515]], "sites_fractional": [["O", 0.7728, 0.8843, 0.1286], ["O", 0.4666, 0.4697, 0.5136], ["O", 0.4468, 0.6147, 0.6485], ["O", 0.8521, 0.951, 0.9178], ["B", 0.6742, 0.317, 0.3673], ["O", 0.3501, 0.9064, 0.9083], ["B", 0.5162, 0.5263, 0.6005], ["O", 0.897, 0.2386, 0.8639], ["B", 0.1582, 0.3694, 0.5066], ["N", 0.5729, 0.8594, 0.0134], ["O", 0.1674, 0.0298, 0.1258], ["O", 0.0838, 0.8731, 0.3226], ["Ti", 0.9743, 0.8422, 0.9715], ["N", 0.0809, 0.7164, 0.9494], ["B", 0.6066, 0.8037, 0.7492], ["O", 0.6179, 0.5044, 0.6426], ["B", 0.1498, 0.5681, 0.6179], ["B", 0.0603, 0.8731, 0.6738], ["B", 0.4428, 0.5554, 0.0076], ["B", 0.8995, 0.2046, 0.9779], ["Ti", 0.6491, 0.6629, 0.3561], ["O", 0.8999, 0.5061, 0.59], ["Ti", 0.7711, 0.2761, 0.7809], ["Ti", 0.8371, 0.5679, 0.896], ["O", 0.1891, 0.1282, 0.8367], ["B", 0.4447, 0.6479, 0.3056], ["Ti", 0.7378, 0.8509, 0.9456], ["O", 0.9689, 0.0804, 0.4271], ["B", 0.4707, 0.4526, 0.3991], ["O", 0.0943, 0.2801, 0.5519], ["O", 0.5751, 0.8081, 0.6341], ["Ti", 0.2499, 0.3943, 0.0739], ["O", 0.5597, 0.032, 0.8096], ["N", 0.3959, 0.1405, 0.827], ["O", 0.4468, 0.343, 0.3631], ["O", 0.9956, 0.1522, 0.019], ["Ti", 0.9441, 0.9258, 0.4505], ["B", 0.718, 0.5615, 0.1215], ["N", 0.6519, 0.216, 0.4358], ["N", 0.7122, 0.8491, 0.7827], ["O", 0.8373, 0.9227, 0.5646], ["O", 0.2902, 0.0446, 0.6791], ["Ti", 0.1038, 0.5725, 0.8725], ["Ti", 0.8251, 0.9494, 0.7197], ["N", 0.4386, 0.6804, 0.0215], ["O", 0.371, 0.6927, 0.2261], ["O", 0.8413, 0.7277, 0.9607], ["N", 0.1778, 0.8519, 0.7135], ["O", 0.6276, 0.0162, 0.5192], ["N", 0.4919, 0.7113, 0.4015], ["N", 0.2411, 0.751, 0.0696], ["B", 0.2341, 0.7721, 0.6273], ["Ti", 0.4673, 0.0237, 0.9428], ["N", 0.0268, 0.8011, 0.1293], ["O", 0.6934, 0.0834, 0.2414], ["O", 0.7227, 0.4142, 0.4104], ["N", 0.8939, 0.8507, 0.3009], ["O", 0.3918, 0.4822, 0.0924], ["N", 0.328, 0.8463, 0.5917], ["Ti", 0.3242, 0.2267, 0.3416], ["Ti", 0.7516, 0.4705, 0.5554], ["B", 0.2706, 0.9323, 0.6631], ["Ti", 0.4882, 0.3802, 0.1965], ["N", 0.0636, 0.5754, 0.7066], ["Ti", 0.0704, 0.2025, 0.4129], ["O", 0.2747, 0.671, 0.8313], ["B", 0.2898, 0.1094, 0.7837], ["O", 0.9731, 0.8874, 0.7485], ["O", 0.692, 0.8108, 0.2992], ["N", 0.5979, 0.0824, 0.0458], ["O", 0.2328, 0.235, 0.033], ["N", 0.4976, 0.5312, 0.301], ["N", 0.4843, 0.5041, 0.9015], ["O", 0.5698, 0.3325, 0.0605], ["Ti", 0.5949, 0.076, 0.3787], ["O", 0.1048, 0.9373, 0.9347], ["B", 0.5168, 0.7656, 0.9591], ["B", 0.3471, 0.7128, 0.1114], ["B", 0.9438, 0.5675, 0.6792], ["Ti", 0.6742, 0.1977, 0.1206], ["O", 0.8099, 0.2231, 0.0516], ["N", 0.4314, 0.1024, 0.3686], ["O", 0.7615, 0.4364, 0.8293], ["B", 0.7901, 0.8447, 0.2433], ["Ti", 0.4227, 0.6304, 0.8125], ["N", 0.2043, 0.3526, 0.3889], ["B", 0.1261, 0.3709, 0.2932], ["O", 0.024, 0.3166, 0.304], ["O", 0.1792, 0.4721, 0.5586], ["B", 0.4961, 0.1219, 0.7599], ["O", 0.1565, 0.4279, 0.1897], ["O", 0.7195, 0.6285, 0.4811], ["O", 0.6397, 0.2672, 0.857], ["B", 0.0007, 0.8395, 0.2455], ["Ti", 0.4599, 0.7612, 0.5514], ["O", 0.2146, 0.6649, 0.5876], ["B", 0.1214, 0.7466, 0.0709], ["O", 0.5184, 0.9487, 0.2686], ["N", 0.1972, 0.1223, 0.3516], ["Ti", 0.2268, 0.8217, 0.9001], ["O", 0.8687, 0.6253, 0.7504], ["O", 0.376, 0.0891, 0.0631], ["Ti", 0.1312, 0.0946, 0.9824], ["O", 0.7285, 0.5921, 0.225], ["Ti", 0.621, 0.4132, 0.9246], ["O", 0.6391, 0.3196, 0.2508], ["O", 0.0513, 0.8715, 0.5557], ["O", 0.2035, 0.4692, 0.9444], ["B", 0.4181, 0.9936, 0.3108], ["N", 0.7069, 0.5317, 0.0128], ["Ti", 0.1884, 0.983, 0.2716], ["B", 0.3289, 0.1899, 0.0898], ["O", 0.5305, 0.184, 0.6623], ["O", 0.7485, 0.3136, 0.6224], ["O", 0.7737, 0.1067, 0.7087], ["Ti", 0.6222, 0.9539, 0.1465], ["O", 0.9715, 0.5091, 0.9311], ["N", 0.3616, 0.2714, 0.1792], ["N", 0.5335, 0.7454, 0.8359], ["O", 0.3268, 0.926, 0.2994], ["Ti", 0.6635, 0.154, 0.5909]]}, "run_times": ["r²SCAN and HSE06 on the channel's crystal in our DFT code (8 atoms): 227 s on 16 vCPUs (AMD EPYC).", "melt, quench and vibrations of the glass with PET-MAD, 6 runs (121 atoms): 1,497 to 3,290 s each on 4 vCPUs (AMD EPYC, Intel Xeon).", "r²SCAN relaxation of the glass in our DFT code, 6 runs (121 atoms): 333 to 640 s each on 16 vCPUs (AMD EPYC, Intel Xeon).", "levels of the glass in our DFT code, once with HSE06 and twice with dielectric-dependent PBE0, 6 runs (121 atoms): 340 to 1,457 s each on 16 vCPUs (AMD EPYC, Intel Xeon).", "melt and quench of the insulator on the channel with PET-MAD, 10 runs (248 atoms): 728 to 1,962 s each on 16 vCPUs (AMD EPYC, Intel Xeon).", "r²SCAN relaxation of the stack in our DFT code, 10 runs (248 atoms): 238 to 634 s each on 16 vCPUs (AMD EPYC, Intel Xeon)."]}